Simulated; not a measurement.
{"step": "CH3C(C)CH* → CH3CC* + CH*", "face": "θ-CuAl₂(101)", "about": "Part of a network of reactions for the thermal atomic layer deposition of CuAl2 on itself. The slab was cut from the crystal at rev-vdW-DF2's lattice (a = 6.044, c = 4.870 Å), and is 6.3 Å thick, with its lowest 42% of atoms held and Al and Cu outermost. In rev-vdW-DF2 its surface energy is 20% above that of the lowest face that was tried, (001), at chemical potentials midway between those of the film's equilibria with its two neighbouring solids. In rev-vdW-DF2's tests of this slab with Cl, CO and an adatom, a finer k-mesh than the energies' moved an energy of adsorption by up to 0.03 eV (2.5%), a wider cell (where the site was the same) by 0.01 eV (1.1%), and more held layers by 0.11 eV (10.4%), where the percentages are of those energies' mean size. By rev-vdW-DF2's static energies this ending would take up more Al even at the film's Al-poor limit, so a lone fragment here binds to a face that would probably be partly covered. The film is taken to be this form of the crystal, though it may grow in another, or be amorphous.", "method": "Plane-wave PAW DFT in our DFT code. rev-vdW-DF2 made the structures and vibrations, from starts that learned potentials proposed, and r²SCAN+rVV10, optB88-vdW and RPBE are single points on those structures. optB88-vdW is close kin to rev-vdW-DF2, so their agreement shows little, and RPBE has no dispersion, so it binds large fragments too weakly. A star marks what is adsorbed. Each fragment is alone in its cell on a clean face, where a film that grows is crowded and rough. Energies are electronic, with no zero-point energy unless they say so. The slab is Al48Cu24, with its lowest 30 atoms held, in a cell of 1.41 nm² by 22.5 Å, with a dipole correction. Its k-mesh is 2×2 shifted for structures and 3×3 shifted for energies, which are extrapolated from a Gaussian smearing of 0.2 eV. Each energy had a search for lower electronic states. rev-vdW-DF2's also tested for a magnet, and the other methods have spin only where it found one. Wavenumbers are with the slab held still, so by the reduced mass the stretch of a bond to one of its atoms is too low, by up to about half where that atom is much the lighter. Reactants and products are each at their lowest found, and apart, from runs that aren't among those timed here. Atoms count as bonded within 1.22 times the sum of their covalent radii plus 0.1 Å, and hollows of different stacking aren't told apart.", "search": "The learned potential PET-MAD began 18 scans and 40 guesses with the bonds half made, and refined the lowest, which it also tried at 24 other places. Another learned potential climbed from 32 copies of the lowest tops. DFT tried 3 of the lowest paths, and a lower one may exist. Moves between sites and conformers are taken to be faster than the step. One calculator jumped between all these structures, which is the likely cause of any warning on its trajectory's energy.", "known_errors": ["Against 15 barriers of small molecules on Ru, Rh, Ir and NiAl, derived from measurements (three are those of functionals that match molecular beams, one of them RPBE), the mean absolute error was 0.41 eV (46% of the mean size) in rev-vdW-DF2, 0.50 (55%) in r²SCAN+rVV10, 0.35 (39%) in optB88-vdW and 0.16 (18%) in RPBE. On average rev-vdW-DF2 put the 7 from the gas 0.56 eV (77%) too low, the 5 splittings on the surface 0.29 eV (31%) too low and the 3 recombinations 0.28 eV (22%) too high. In rev-vdW-DF2, 29 differences between them of over 0.2 eV (0.87 on average) were 58% off, and 86% had the right sign. So rev-vdW-DF2 missed our pass mark (0.2 eV and 25%, with differences under 50% off and 85% right in sign). RPBE met it. Trends between faces are barely tested. No measured case had a halogen, a precursor or a large ligand, or was on Mo or a silicide.", "A random 162 steps were searched again on PET-MAD alone, about three times as hard and from another seed. In rev-vdW-DF2 its top was over 0.1 eV lower (about 14% of a typical barrier) in 24, and that much higher in 11. Only 10 of the lower ones were converged saddles that lead to the products, and those were at most 0.5 eV lower.", "As a test of the program alone, VASP made r²SCAN+rVV10 single points on the same structures for 1099 steps of smaller fragments without spin. Its barriers differed from our DFT code's by a mean 0.004 eV (0.6% of their mean size), and by at most 0.03."], "outcome": "The top is a saddle that was converged on DFT's forces, with a negative curvature along its mode. DFT relaxations from its two sides gave the structures before and after it. Those could stop at 0.05 eV/Å, so either may be a shelf and no true minimum.", "top_above_the_reactants_eV": {"rev-vdW-DF2": 1.57, "r²SCAN+rVV10": 1.59, "optB88-vdW": 1.59, "RPBE": 1.65, "range": "0.08 eV, 5% of their mean size (0.02 eV without RPBE)"}, "reaction_energy_eV": {"rev-vdW-DF2": 1.04, "r²SCAN+rVV10": 0.97, "optB88-vdW": 1.0, "RPBE": 1.17, "range": "0.20 eV, 19% of their mean size (0.07 eV without RPBE)", "signs": "agree"}, "rates": {"about": "By transition-state theory, at kT/h over the highest in free energy of the top and the two sides, with no tunnelling, diffusion or count of equivalent paths. Where two fragments meet, a constant is per site, and is to be multiplied by both coverages. The adsorbate's atoms vibrate harmonically on a rigid slab, with imaginary modes and those under 50 cm⁻¹ raised to that, which understates the entropy of what is loosely bound.", "°C": [200, 300, 400], "forward": {"rev-vdW-DF2_zero_point_change_to_the_top_eV": -0.09, "rev-vdW-DF2_prefactor_over_the_top_at_300_°C_per_s": "3.4e+12", "log10_rate_constant_per_s": {"rev-vdW-DF2": [-3.3, -0.5, 1.5], "r²SCAN+rVV10": [-3.5, -0.7, 1.3], "optB88-vdW": [-3.6, -0.7, 1.3], "RPBE": [-4.2, -1.2, 0.9], "range": [0.9, 0.7, 0.6], "range_without_RPBE": [0.3, 0.2, 0.2]}}, "backward": {"rev-vdW-DF2_zero_point_change_to_the_top_eV": 0.0, "rev-vdW-DF2_prefactor_over_the_top_at_300_°C_per_s": "2.2e+12", "log10_rate_constant_per_s": {"rev-vdW-DF2": [6.6, 7.6, 8.4], "r²SCAN+rVV10": [5.7, 6.9, 7.7], "optB88-vdW": [6.0, 7.2, 7.9], "RPBE": [7.2, 8.1, 8.7], "range": [1.5, 1.2, 1.0], "range_without_RPBE": [0.9, 0.7, 0.7]}}}, "in_rev-vdW-DF2": {"apart": {"CH3C(C)CH*": "C to 3 Al; C to 1 Al and 1 Cu", "CH*": "C to 3 Al and 1 Cu", "CH3CC*": "C to 3 Al; C to 2 Al"}, "along_the_path": {"before": {"eV_against_the_top_on_the_structures_mesh": -1.24, "parting_C2–C3_Å": 1.42, "bonded": "C to 4 Al; C to 1 Al and 1 Cu"}, "top": {"eV_against_the_top_on_the_structures_mesh": 0.0, "parting_C2–C3_Å": 2.13, "bonded": "C to 4 Al; C to 1 Al and 1 Cu; C to 2 Al and 1 Cu"}, "after": {"eV_against_the_top_on_the_structures_mesh": -0.41, "parting_C2–C3_Å": 3.03, "bonded": "C to 3 Al; C to 1 Al and 1 Cu; C to 2 Al and 1 Cu"}}, "at_the_top": {"bonds_to_the_slab_Å": {"C1–Al(s)": [2.04, 2.06, 2.08, 2.44], "C2–Cu(s)": [2.05], "C2–Al(s)": [2.17], "C3–Cu(s)": [1.96], "C3–Al(s)": [1.98, 2.06]}, "own_bonds_Å": {"C1–C2": 1.44, "C3–H4": 1.1, "C2–C5": 1.51, "C5–H6": 1.1, "C5–H7": 1.11, "C5–H8": 1.1}, "bader_charge_e": -3.7, "bader_charges_e": {"C1": -1.84, "C2": -0.5, "C3": -1.47, "H4": 0.05, "C5": 0.04, "H6": 0.01, "H7": 0.0, "H8": 0.01}, "work_function_eV": {"clean": 4.6, "with_it": 4.3}, "d_band_centre_of_the_bonded_atoms_when_clean_eV": -3.3, "largest_move_of_a_slab_atom_Å": 0.6, "wavenumbers_cm-1": "298i 146 188 262 296 340 387 461 502 523 542 738 868 883 977 1032 1174 1345 1417 1424 2894 2945 3012 3028", "structure_Å": "C1 0.00 0.00 -0.03; C2 1.11 0.09 0.89; C3 2.39 -1.61 0.79; H4 2.42 -1.74 1.88; C5 0.86 0.13 2.38; H6 1.78 0.25 2.96; H7 0.34 -0.79 2.72; H8 0.19 0.98 2.62; Al(s) 0.62 -0.19 -1.97; Al(s) -1.47 1.42 -0.34; Al(s) -1.32 -1.62 -0.06; Al(s) 1.35 2.04 -0.04; Cu(s) 2.88 0.04 -0.14; Al(s) 1.56 -2.92 -0.44; Al(s) 4.21 -2.15 -0.02"}}, "run_times": ["a search for a fragment's poses with the learned potential PET-MAD (80 atoms): 1,219 s on 16 vCPUs (Intel Xeon).", "a search for a step's saddles with the learned potential PET-MAD (80 atoms): 1,040 s on 16 vCPUs (AMD EPYC).", "rev-vdW-DF2 search for a saddle and its ends in our DFT code, with the learned potential PET-MAD choosing the steps (80 atoms): 979 s on 16 vCPUs (Intel Xeon).", "rev-vdW-DF2 relaxation of a slab in our DFT code (72 atoms): 53 s on 16 vCPUs (Intel Xeon).", "rev-vdW-DF2 single point on a slab in our DFT code, with a search for lower electronic states, 3 runs (72 to 80 atoms): 18 to 787 s each on 16 vCPUs (AMD EPYC, Intel Xeon).", "r²SCAN+rVV10 single point on a slab in our DFT code, with a search for lower electronic states, 2 runs (72 to 80 atoms): 152 to 200 s each on 16 vCPUs (Intel Xeon).", "optB88-vdW single point on a slab in our DFT code, with a search for lower electronic states, 2 runs (72 to 80 atoms): 28 to 57 s each on 16 vCPUs (AMD EPYC, Intel Xeon).", "RPBE single point on a slab in our DFT code, with a search for lower electronic states, 2 runs (72 to 80 atoms): 21 to 48 s each on 16 vCPUs (AMD EPYC, Intel Xeon).", "searches for saddles and their ends with a learned potential, and not DFT (80 atoms): 11 s on one shared H100.", "rev-vdW-DF2 force constants of an adsorbate by finite differences in our DFT code, 2 runs (80 atoms): 327 to 375 s each on 16 vCPUs (AMD EPYC)."]}